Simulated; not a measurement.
{"material": "amorphous SiO₂/largely crystalline HfO₂ with an oxide layer of 50% B and 50% Ra", "family": "dipole layers between amorphous silica and largely crystalline hafnia", "design": {"dopant": "Ra", "codopant": "B", "share": 50}, "added_cations_1e14_per_cm2": {"B": 3.63, "Ra": 3.63}, "method": "Learned potentials made this structure. NEP89 quenched the two films, and PET-MAD relaxed them, and then, with every mass set to 25 u, melted the middle of the stack at 5000 K, held it at 3200 K for 4.5 ps, cooled it to 1400 K in 9 ps and then to 100 K, and relaxed it. r²SCAN at 500 eV (PAW, Γ point, dipole correction) then relaxed it for up to 12 steps, towards 0.12 eV/Å. Atoms tagged 0 stayed where the potentials put them, and those tagged 2 moved as one body. The undoped stacks' and crystalline oxides' values were calculated beforehand in the DFT code, with the same PAW files. A threshold shift is the vacuum step of a blank, which is the same stack with a layer of HfO₂, less this stack's.", "check_against_measurements": "This method missed its check: for six elements, differences between mean shifts were 0.32 V off, where 0.25 was allowed and predicting no change gives 0.44. That supports a large change's direction, and not its size. The other quantities are unchecked. No measured shift was compared for B. No measured shift was compared for Ra.", "limits": "There is no silicon channel, gate metal or fixed charge, and the layer was put at the interface by hand. The potentials have no explicit long-range electrostatics. PET-MAD's energies favour large dipoles more than r²SCAN's do, so it probably exaggerates differences between layers. The slab's free faces can set its gap. The melt's height is fixed by an assumed volume for each oxide, which the added thickness mostly repeats.", "note": "This is one small glass. Its step scatters from glass to glass by 0.6 to 1.2 V, depending on the layer, so only the mean of many is a prediction. A state's shares are as the DFT code divides it among the atoms, and another division would give other shares.", "zero_of_the_shifts": "The blank only adds HfO₂ to HfO₂, which should shift nothing, yet its vacuum step lies 0.26 ± 0.05 V from that of the stack with no layer, for an unknown cause. So the zero of these shifts is unsure by about that much, and those from the blank were mostly more negative than the measured ones.", "threshold_shift_of_all_cells_V": {"mean": -0.933, "standard_error": 0.08, "cells": 128, "mean_from_the_stack_with_no_layer": -0.669}, "r2SCAN": {"vacuum_step_hafnia_less_silica_eV": -1.521, "slab_gap_eV": 4.156, "highest_filled_state_shares": {"O": 0.93, "Si": 0.0, "Hf": 0.07, "Ra": 0.0, "B": 0.0}, "lowest_empty_state_shares": {"O": 0.39, "Si": 0.0, "Hf": 0.6, "Ra": 0.0, "B": 0.0}, "threshold_shift_V": 0.773, "largest_force_left_eV_per_angstrom": 1.802, "dopants": {"B": {"effective_coordination_number": 2.69, "oxygen_bond_angstrom": 1.352, "share_of_its_oxygens_on_Si": 0.0, "share_of_its_oxygens_on_Hf": 0.73}, "Ra": {"effective_coordination_number": 6.09, "oxygen_bond_angstrom": 2.84, "share_of_its_oxygens_on_Si": 0.22, "share_of_its_oxygens_on_Hf": 0.65}}, "Si_O_Si_bridges": 48, "oxygens_on_one_Si": 1, "O_O_bonds": 0}, "structure_from_the_learned_potentials": {"cell_angstrom": [10.5, 10.5, 29.0], "elements": "O Si Si O Si Si O O O O O O O O Si Si O Si O O Si O Si O O O O O O O O O Si Si Si Si O Si O O O O O O O O O Si Si Si O O Si O Si Si Si O O Si O Si O O O O O O O O Si O O O O Hf O Hf Hf O O Hf O O Hf O O O O O O O O O Hf O O O O Hf Hf O Hf Hf Hf O O Hf O Hf O O Hf Hf Hf O Hf O Hf Hf O Hf O O O O O O O O O O O O Hf O O Hf O O Hf Hf O O O Ra Ra B O Ra O O B Ra O O B B O O O O", "tags": "001111010100100111101010100001111000001110011111100001000101111000001001212112212111211222221112121212211222212222211212111111122121111222211212111111111111111111", "positions_angstrom": [[3.792, 8.636, 7.529], [7.759, 6.128, 5.796], [9.938, 0.955, 9.222], [5.41, 9.5, 12.108], [10.452, 8.708, 8.756], [1.805, 9.869, 10.725], [2.529, 9.743, 5.6], [4.122, 5.251, 9.742], [0.84, 8.974, 7.403], [9.658, 7.319, 8.856], [9.82, 1.981, 7.932], [0.315, 0.647, 5.912], [0.962, 8.662, 10.029], [5.934, 2.507, 5.506], [5.158, 8.145, 8.27], [5.92, 0.501, 11.694], [8.135, 3.408, 11.797], [3.179, 1.181, 8.959], [7.375, 3.068, 16.023], [5.305, 6.587, 7.888], [1.071, 1.229, 12.936], [7.894, 6.068, 7.407], [4.808, 5.344, 11.201], [7.062, 10.428, 5.46], [6.547, 3.048, 9.602], [6.581, 5.103, 5.348], [7.075, 1.338, 7.658], [5.059, 8.904, 5.223], [7.426, 7.683, 5.387], [5.066, 8.286, 9.854], [2.903, 8.628, 11.568], [6.18, 0.535, 10.103], [7.471, 4.099, 10.444], [0.003, 4.905, 5.935], [1.467, 10.311, 6.685], [2.9, 5.617, 5.729], [6.392, 8.9, 7.528], [5.436, 4.038, 5.813], [4.066, 4.117, 12.011], [4.629, 6.796, 11.947], [8.9, 1.534, 10.319], [0.161, 3.307, 5.782], [8.515, 2.015, 5.609], [6.418, 5.15, 11.13], [1.279, 10.268, 12.265], [0.844, 0.735, 10.015], [3.184, 2.498, 9.983], [8.629, 1.838, 11.868], [6.104, 1.615, 8.896], [7.073, 1.446, 6.039], [10.377, 5.223, 7.534], [4.625, 1.343, 8.237], [3.629, 8.592, 5.893], [8.602, 4.91, 9.605], [6.535, 8.962, 5.889], [9.963, 1.967, 6.312], [4.356, 5.309, 8.153], [9.99, 1.685, 12.778], [9.2, 5.596, 5.214], [3.528, 2.61, 11.574], [3.178, 10.438, 10.007], [4.478, 8.364, 11.354], [9.432, 9.968, 8.79], [1.372, 5.433, 5.261], [4.016, 4.548, 5.142], [2.956, 5.472, 7.354], [5.168, 4.098, 7.428], [2.117, 0.875, 7.758], [1.55, 2.267, 17.324], [3.246, 7.139, 5.321], [9.157, 5.873, 8.387], [2.148, 2.325, 12.386], [4.248, 7.449, 23.858], [5.729, 7.463, 18.767], [0.75, 10.263, 23.813], [8.927, 2.489, 16.931], [4.307, 8.873, 20.147], [0.75, 3.644, 22.323], [4.25, 8.895, 22.336], [0.861, 3.914, 20.217], [6.002, 5.058, 21.842], [2.338, 5.753, 19.821], [0.379, 9.004, 15.804], [7.938, 9.258, 20.152], [4.249, 3.643, 22.325], [7.122, 9.744, 17.438], [4.732, 1.597, 12.081], [6.002, 10.308, 21.852], [0.749, 5.009, 23.798], [7.747, 10.263, 23.812], [7.752, 5.01, 23.798], [2.5, 5.057, 21.842], [0.881, 6.367, 16.519], [7.346, 0.952, 12.394], [2.488, 9.857, 19.638], [7.747, 2.205, 23.854], [1.005, 1.029, 19.781], [7.747, 7.45, 23.857], [9.591, 9.086, 18.13], [5.998, 6.305, 23.428], [1.073, 4.41, 16.852], [4.247, 2.203, 23.856], [0.75, 8.897, 22.338], [2.324, 2.58, 19.352], [1.064, 0.462, 16.291], [2.5, 2.528, 22.041], [9.5, 7.782, 22.046], [7.749, 8.896, 22.337], [9.498, 10.309, 21.856], [6.031, 5.153, 19.586], [5.998, 7.782, 22.045], [2.499, 10.31, 21.854], [9.498, 6.304, 23.428], [9.498, 1.062, 23.437], [2.499, 6.305, 23.428], [5.364, 0.638, 16.627], [0.796, 7.885, 17.802], [0.749, 2.205, 23.853], [9.713, 10.46, 19.745], [5.999, 1.058, 23.435], [9.61, 0.747, 16.156], [8.757, 9.254, 15.959], [10.136, 3.591, 15.398], [10.478, 5.13, 13.576], [2.527, 4.512, 18.241], [2.495, 7.578, 18.845], [8.799, 1.431, 18.682], [9.498, 2.53, 22.043], [4.253, 10.261, 23.81], [8.855, 8.213, 14.078], [4.25, 5.009, 23.798], [7.923, 6.212, 19.371], [0.346, 6.333, 19.268], [7.113, 10.177, 15.182], [7.67, 8.048, 18.533], [9.5, 5.057, 21.841], [5.997, 2.53, 22.042], [7.748, 3.644, 22.324], [2.5, 7.783, 22.046], [4.011, 3.683, 20.208], [9.438, 4.892, 19.731], [2.499, 1.06, 23.436], [9.761, 4.116, 17.872], [0.749, 7.449, 23.857], [7.659, 3.832, 20.188], [1.339, 7.451, 13.603], [6.135, 1.145, 19.451], [8.729, 8.394, 12.802], [8.775, 8.427, 11.578], [4.748, 2.915, 15.853], [1.537, 1.009, 14.48], [1.89, 9.76, 17.704], [0.495, 4.288, 14.471], [8.062, 5.39, 14.706], [8.239, 7.424, 16.654], [1.808, 4.27, 14.949], [4.702, 7.633, 19.647], [6.43, 10.381, 16.354], [0.697, 9.027, 20.208], [3.55, 1.029, 19.223], [4.299, 6.41, 20.169], [5.708, 4.311, 17.953]]}, "structure_after_r2SCAN": {"cell_angstrom": [10.5, 10.5, 29.0], "elements": "O Si Si O Si Si O O O O O O O O Si Si O Si O O Si O Si O O O O O O O O O Si Si Si Si O Si O O O O O O O O O Si Si Si O O Si O Si Si Si O O Si O Si O O O O O O O O Si O O O O Hf O Hf Hf O O Hf O O Hf O O O O O O O O O Hf O O O O Hf Hf O Hf Hf Hf O O Hf O Hf O O Hf Hf Hf O Hf O Hf Hf O Hf O O O O O O O O O O O O Hf O O Hf O O Hf Hf O O O Ra Ra B O Ra O O B Ra O O B B O O O O", "tags": "001111010100100111101010100001111000001110011111100001000101111000001001212112212111211222221112121212211222212222211212111111122121111222211212111111111111111111", "positions_angstrom": [[3.792, 8.636, 7.529], [7.759, 6.128, 5.796], [9.88, 0.946, 9.202], [5.307, 9.527, 12.075], [10.422, 8.722, 8.744], [1.768, 9.906, 10.745], [2.529, 9.743, 5.6], [4.041, 5.286, 9.723], [0.84, 8.974, 7.403], [9.663, 7.316, 8.851], [9.82, 1.981, 7.932], [0.315, 0.647, 5.912], [0.852, 8.725, 10.076], [5.934, 2.507, 5.506], [5.158, 8.145, 8.27], [5.808, 0.542, 11.7], [8.008, 3.386, 11.714], [3.173, 1.208, 8.943], [6.136, 3.62, 15.577], [5.305, 6.587, 7.888], [0.963, 1.377, 12.843], [7.894, 6.068, 7.407], [4.74, 5.397, 11.162], [7.062, 10.428, 5.46], [6.486, 3.096, 9.544], [6.581, 5.103, 5.348], [7.075, 1.338, 7.658], [5.059, 8.904, 5.223], [7.426, 7.683, 5.387], [5.017, 8.286, 9.85], [2.803, 8.652, 11.53], [6.134, 0.574, 10.113], [7.407, 4.139, 10.403], [0.003, 4.905, 5.935], [1.467, 10.311, 6.685], [2.9, 5.617, 5.729], [6.392, 8.9, 7.528], [5.436, 4.038, 5.813], [4.005, 4.176, 11.987], [4.587, 6.831, 11.948], [8.765, 1.483, 10.237], [0.161, 3.307, 5.782], [8.515, 2.015, 5.609], [6.345, 5.202, 11.066], [1.268, 10.388, 12.275], [0.769, 0.76, 10.022], [3.136, 2.56, 9.911], [8.498, 1.842, 11.774], [6.096, 1.63, 8.892], [7.073, 1.446, 6.039], [10.377, 5.223, 7.534], [4.625, 1.343, 8.237], [3.629, 8.592, 5.893], [8.575, 4.924, 9.594], [6.535, 8.962, 5.889], [9.963, 1.967, 6.312], [4.356, 5.309, 8.153], [9.875, 1.741, 12.631], [9.2, 5.596, 5.214], [3.465, 2.676, 11.501], [3.128, 10.492, 10.016], [4.371, 8.394, 11.33], [9.403, 9.978, 8.691], [1.372, 5.433, 5.261], [4.016, 4.548, 5.142], [2.956, 5.472, 7.354], [5.168, 4.098, 7.428], [2.117, 0.875, 7.758], [0.136, 2.831, 16.871], [3.246, 7.139, 5.321], [9.157, 5.873, 8.387], [2.074, 2.45, 12.314], [2.911, 8.079, 23.361], [4.432, 8.088, 18.283], [-0.587, 10.893, 23.316], [7.719, 3.033, 16.377], [2.975, 9.479, 19.647], [-0.587, 4.274, 21.826], [2.913, 9.525, 21.839], [-0.477, 4.502, 19.72], [4.665, 5.688, 21.344], [1.118, 6.267, 19.296], [-0.818, 9.57, 15.336], [6.627, 9.887, 19.648], [2.912, 4.273, 21.828], [5.865, 10.359, 16.908], [4.636, 1.654, 12.0], [4.665, 10.938, 21.354], [-0.588, 5.639, 23.301], [6.41, 10.893, 23.315], [6.415, 5.64, 23.301], [1.163, 5.687, 21.345], [-0.341, 6.947, 16.012], [7.269, 0.934, 12.383], [1.187, 10.505, 19.196], [6.41, 2.835, 23.357], [-0.319, 1.62, 19.341], [6.41, 8.08, 23.359], [8.323, 9.678, 17.631], [4.662, 6.935, 22.931], [-0.225, 4.989, 16.317], [2.91, 2.833, 23.359], [-0.587, 9.527, 21.841], [0.956, 3.165, 18.844], [-0.116, 0.985, 15.851], [1.163, 3.158, 21.544], [8.163, 8.412, 21.549], [6.412, 9.526, 21.84], [8.161, 10.939, 21.359], [4.796, 5.858, 19.1], [4.662, 8.412, 21.548], [1.162, 10.94, 21.356], [8.162, 6.934, 22.931], [8.161, 1.692, 22.94], [1.162, 6.935, 22.931], [4.134, 1.253, 16.091], [-0.464, 8.433, 17.343], [-0.588, 2.835, 23.356], [8.394, 11.041, 19.234], [4.662, 1.688, 22.938], [8.418, 1.311, 15.545], [7.549, 9.829, 15.414], [8.9, 4.127, 14.851], [9.24, 5.708, 13.068], [1.225, 5.045, 17.688], [1.258, 8.078, 18.28], [7.543, 2.005, 18.143], [8.161, 3.16, 21.545], [2.916, 10.891, 23.313], [7.736, 8.664, 13.63], [2.913, 5.639, 23.301], [6.67, 6.849, 18.825], [-0.924, 6.904, 18.767], [5.852, 10.703, 14.648], [6.37, 8.701, 18.006], [8.163, 5.687, 21.343], [4.66, 3.16, 21.545], [6.411, 4.274, 21.826], [1.163, 8.413, 21.549], [2.543, 4.368, 19.728], [8.148, 5.487, 19.195], [1.162, 1.69, 22.939], [8.461, 4.735, 17.323], [-0.588, 8.079, 23.36], [6.362, 4.474, 19.701], [0.363, 7.78, 13.321], [4.854, 1.867, 18.874], [7.971, 8.788, 12.356], [8.389, 8.787, 11.176], [3.458, 3.543, 15.378], [1.2, 1.345, 14.437], [0.589, 10.339, 17.293], [-0.757, 4.841, 13.934], [6.847, 6.003, 14.292], [6.993, 8.04, 16.164], [0.568, 4.853, 14.419], [3.377, 8.247, 19.144], [5.174, 10.976, 15.816], [-0.604, 9.611, 19.716], [2.228, 1.659, 18.753], [3.013, 7.029, 19.701], [4.388, 4.917, 17.565]]}, "run_times": ["melt and quench of 2 cells with the learned potential PET-MAD, 64 runs (162 atoms): 3,363 to 5,382 s each on 4 vCPUs (AMD EPYC).", "r²SCAN relaxation, 128 runs (162 atoms): 277 to 1,927 s each on 16 vCPUs (AMD EPYC, Intel Xeon).", "HSE06 single point, 4 runs (162 atoms): 402 to 919 s each on 16 vCPUs (AMD EPYC, Intel Xeon)."]}